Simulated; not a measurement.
{"formula": "AgCrF6", "space_group": "P-1", "property": "magnetic ground state among collinear orders", "method": {"name": "r²SCAN+U+rVV10 (U = 1 eV on Cr)", "program": "dft", "known_error": "On oxides and halides with a U in our tests, it told rightly whether a magnet has a net moment or is an antiferromagnet in 158 of 184, missed measured ordered moments by 0.3 μB on average, and gave an order to 10 of 11 that really have none. Its competing phases and elements may have used any of our builds. Put on one zero, their energies agreed within 0.13 meV per atom in nine of ten, but about one magnetic run in fifty ended in another state."}, "notes": ["The moments are spins alone, and a site's is that within a sphere whose radius is about 0.4 of its atom's shortest bond.", "A label such as F3 counts that element's sites, in the structure's order.", "With a U, an order of the d orbitals can distort a crystal far more than it really does."], "caution": "Some of these results are doubtful; see the notes after them.", "structure": {"cell": {"a": 4.845, "b": 4.95, "c": 5.362, "alpha": 113.64, "beta": 91.51, "gamma": 118.93}, "sites": [["Ag", "1a", 0, 0, 0], ["Cr", "1f", 0.5, 0, 0.5], ["F", "2i", 0.1284, 0.5903, 0.2852], ["F", "2i", 0.2753, 0.1542, 0.7207], ["F", "2i", 0.4389, 0.1729, 0.2652]], "relaxed_in": "r²SCAN+U+rVV10 (U = 1 eV on Cr)", "starting_structure": "a calculated one from the Alexandria database"}, "values": {"magnetic_order": "ferrimagnetic", "kind_of_order_is_decided_in_this_method": true, "net_moment_μB_per_formula_unit": 1.0, "magnetisation_T": 0.12, "site_moments_μB": {"Ag": -0.57, "Cr": 1.58, "F3": -0.07, "F2": -0.08}, "list_of_orders": [{"order": "the ground state's order (spins opposed in all of the Ag–Cr pairs at 3.57 Å, all at 3.66 Å, all at 3.87 Å and none of the Ag–Ag pairs at 4.85 Å)", "energy_meV_per_magnetic_atom": 0}, {"order": "spins opposed in all of the Ag–Cr pairs at 3.57 Å, all at 3.66 Å, none at 3.87 Å and none of the Ag–Ag pairs at 4.85 Å", "energy_meV_per_magnetic_atom": 5.7}, {"order": "spins opposed in all of the Ag–Cr pairs at 3.57 Å, none at 3.66 Å, all at 3.87 Å and all of the Ag–Ag pairs at 4.85 Å", "energy_meV_per_magnetic_atom": 26}]}, "ground_state": {"method": "r²SCAN+U+rVV10", "program": "dft", "energy_above_hull_meV_per_atom": 0}, "notes_on_the_results": {"notes": ["By their coarse meshes of k-points, the list's energies can be several meV off.", "The crystal's relaxation began in space group C2/m with 8 atoms in the primitive cell, and didn't keep that symmetry.", "Spins are opposed in all of the Ag–Cr pairs at 3.57 Å and in all at 3.66 Å.", "This is the lowest state found from 18 collinear starts. The list's distances and energies, per Ag or Cr atom, are from rougher runs with fewer k-points, on the structure relaxed from parallel spins. Some spins of a parallel start turned over by themselves, so there is no relaxed parallel state to compare with. The list leaves out further states, from +30 up.", "The electrons with a U may settle in several states, and this is the lowest that a search found in this cell. The orbitals with a U have less symmetry than the starting structure, and the atoms were free to follow. A run that starts from free atoms' orbitals, with high parallel spins, ends instead in another insulating state. That lies 2 meV per atom above the lowest state that a search of the orbitals finds, with both on a starting guess that a learned potential had relaxed and DFT hadn't.", "The crystal has moments on Ag, which has no U, and in our tests on such compounds the gap in r²SCAN+U+rVV10 was typically a third of HSE06's."]}}